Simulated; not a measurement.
{"property": "XPS core-level shifts at a defect", "host": "zinc-blende CdTe", "formula": "CdTe", "space_group": "F-43m", "defect": "F on a site of Te next to a vacancy of Cd", "symbol": "F_Te–v_Cd(-1)", "charge": -1, "series": ["Core-level shifts of F in zinc-blende CdTe", "Core-level shifts of the host's atoms around a guest on a site of Te next to a vacancy of Cd in zinc-blende CdTe"], "method": "Every value is calculated by DFT, and not measured, in the plane-wave PAW program VASP 6.6.1. The cell has 216 sites, on a lattice from r²SCAN in our DFT code, with one mean-value k-point, a cutoff of 410 eV and the PAW files Cd, F and Te_GW. The start is the lowest state of this charge in an earlier search of many sites, shapes and spins, in r²SCAN and HSE06. Its relaxation is in the meta-GGA r²SCAN, as a closed shell. That state's bonds, charges and core levels are used to choose at most three atoms, within 5.5 Å of the defect. On that structure, r²SCAN, the screened hybrid HSE06 and the GGA PBEsol give each one's binding energy as the difference of two total energies (ΔSCF), without and with a whole core hole. Its electron leaves the cell, the valence electrons relax, and the atoms and the other core electrons are held. The hole has no spin, and there is no spin–orbit coupling. Such an energy holds a constant of the PAW file, so only its shift is given, from a reference in the same supercell. Our own code aligns each cell with the perfect one by its far atoms' core levels, and takes out the potential of a charged defect's images, as Kumagai and Oba's point charges (Phys. Rev. B 89, 195205) in the crystal's calculated static permittivity. Bader charges are from critic2, with the smooth valence density summed in the whole density's basins, so they can differ from all-electron ones. The warm-ups start from neutral atoms' density, which in a charged cell draws a harmless warning from VASP's mixer (BRMIX).", "definitions": "A positive shift is to a higher binding energy. It's that between two peaks of one sample, with one Fermi level, in the limit of few defects. A defect that moves the Fermi level also moves all the peaks together, which isn't counted. A charged defect's own potential is counted, with no screening by free carriers or by a nearby defect of the other sign. The initial-state part is from the Kohn–Sham core level in the ground state, and the screening part is the rest, which is negative where the electrons screen the hole better than at the reference. The final state is the one that an SCF with a closed shell reached, and there are no satellites, widths or intensities. Few atoms lie beside a dilute defect, so a shift doesn't show that its peak could be seen. A small v is a vacancy.", "lab_check": "This method missed its lab check, whose mark was a mean miss of 25%. On 36 shifts of a host's atom with one or two known bonds changed, r²SCAN's mean miss was 0.63 eV, or 56% of the measured shifts' mean size (59% in HSE06 and 52% in PBEsol). Of the 34 that were measured at 0.3 eV or more, it gave 33 the right sign and 1 almost no shift, but it gave the smaller shift of Si–H in silicon the wrong sign. All are lines of O, C, Si, Ge or As, so no metal's line was checked, and none was measured at a lone defect in a bulk crystal. They are of the same bond at a surface, at an interface or in a film, where its strain, screening and charge differ. Our shift was too large in 13 of the 14 where our defect was charged (mostly O–H), and too small in 15 of the 22 where it was neutral. On 6 shifts between two forms of a guest, mostly in heavily doped or implanted samples, r²SCAN's mean miss was 2.55 eV (89%), with every sign right. Most of that miss is from two shifts in SiO₂ between forms of opposite charge, which it made about 2.5 times too large.", "known_error": "In our tests in r²SCAN, a cell about twice as large moved 35 shifts at 16 charged defects by a mean 0.02 eV (1.5% of their mean size) and at most 0.08, and 12 shifts at 6 neutral ones by a mean 0.04 eV (6%) and at most 0.15, at a deep defect in silicon. A cutoff of 600 eV with harder PAW files for the light elements moved 20 shifts by a mean 0.01 eV (0.7%). Like atoms' core levels in the perfect cells differ by up to 0.04 eV, and mostly by under 0.01, so a shift of under 0.1 eV means little. Searching 61 defects again, with three times the random moves, found a lower state at 7 of their 183 stable charges (4%).", "lines": [{"line": "F 1s", "atom": "F1", "which": "the defect's own F", "neighbours_in_r²SCAN": "2 Cd at 2.21 to 2.22 Å", "Bader_charge_in_r²SCAN_e": -0.78, "against": "the line of F_Te(+1) in the same crystal", "shift_eV": {"r²SCAN": -0.52, "HSE06": -0.54, "PBEsol": -0.48}, "agreement_between_methods": "The three methods agree on the sign. They span 0.06 eV, or 12% of their mean size.", "parts_in_r²SCAN_eV": {"initial_state": -0.54, "screening": 0.02}, "alignment_and_images_included_in_r²SCAN_eV": -0.39, "reference_sites_in_r²SCAN": [{"neighbours": "2 Cd at 2.22 Å", "Bader_charge_e": -0.79}]}, {"line": "Cd 3d", "atom": "Cd2", "which": "the Cd whose bonds the defect changes most, or one of several such, which is on or near a site of its own, 2.2 Å from the nearest part of the defect", "neighbours_in_r²SCAN": "1 F at 2.21 Å and 3 Te at 2.82 to 2.88 Å", "Bader_charge_in_r²SCAN_e": 0.81, "against": "the line of Cd in the perfect crystal", "shift_eV": {"r²SCAN": -0.16, "HSE06": -0.14, "PBEsol": -0.18}, "agreement_between_methods": "The three methods agree on the sign. They span 0.04 eV, or 25% of their mean size.", "parts_in_r²SCAN_eV": {"initial_state": -0.4, "screening": 0.24}, "alignment_and_images_included_in_r²SCAN_eV": -0.24, "reference_sites_in_r²SCAN": [{"neighbours": "4 Te at 2.84 Å", "Bader_charge_e": 0.6}]}, {"line": "Te 3d", "atom": "Te6", "which": "the Te whose bonds the defect changes most, or one of several such, which is on or near a site of its own, 2.5 Å from the nearest part of the defect", "neighbours_in_r²SCAN": "3 Cd at 2.77 to 2.79 Å", "Bader_charge_in_r²SCAN_e": -0.53, "against": "the line of Te in the perfect crystal", "shift_eV": {"r²SCAN": -0.74, "HSE06": -0.77, "PBEsol": -0.67}, "agreement_between_methods": "The three methods agree on the sign. They span 0.10 eV, or 14% of their mean size.", "parts_in_r²SCAN_eV": {"initial_state": -0.75, "screening": 0.01}, "alignment_and_images_included_in_r²SCAN_eV": -0.24, "reference_sites_in_r²SCAN": [{"neighbours": "4 Cd at 2.84 Å", "Bader_charge_e": -0.6}]}], "structure_in_r²SCAN": {"shape": "One F lies between the sites, with 2 Cd at 2.21 to 2.22 Å. A 4-fold site of Te is empty, 1.02 Å from the F. A 4-fold site of Cd is empty, 3.64 Å from the F. The two empty sites are 2.84 Å apart.", "largest_force_eV_per_Å": 0.04, "triplet_above_the_closed_shell_at_this_structure_and_k_point_eV": 1.62, "nearest_and_most_shifted_atoms": {"columns": "atom, x, y and z (Å from the defect's middle), Bader charge (e), and initial-state shift (eV; Cd 3d, F 1s and Te 3d) from its own site in the perfect crystal, or for one of the defect's own atoms from its reference", "rows": ["F1 -0.630 -1.213 0.638 -0.78 -0.54", "Cd2 0.996 -1.920 1.964 +0.81 -0.40", "Cd3 -1.961 -1.916 -0.992 +0.81 -0.39", "Te4 -0.314 2.897 -2.584 -0.52 -0.73", "Te5 2.581 2.900 0.314 -0.52 -0.73", "Te6 2.594 -0.041 -2.600 -0.53 -0.75", "Cd7 -2.475 1.818 2.471 +0.59 +0.20", "Te8 -0.533 -3.502 3.767 -0.60 -0.16", "Te9 -3.769 -3.501 0.530 -0.60 -0.16", "Te10 2.788 -3.466 0.426 -0.60 -0.26", "Te11 -0.431 -3.465 -2.790 -0.60 -0.25", "Te12 -3.611 -0.231 -2.652 -0.61 -0.18", "Te13 2.650 -0.228 3.609 -0.61 -0.18", "Cd14 -2.014 1.532 -4.306 +0.58 -0.39", "Cd15 4.304 1.535 2.011 +0.58 -0.39", "Cd16 4.309 1.331 -4.314 +0.59 -0.43", "Cd17 4.309 4.606 -1.055 +0.59 -0.42", "Cd18 1.051 4.605 -4.314 +0.59 -0.42", "Cd19 4.352 -1.735 -1.282 +0.58 -0.41", "Cd20 1.277 -1.736 -4.357 +0.58 -0.41"]}, "references": {"F_Te(+1)": "One F lies 0.95 Å from a 4-fold site of Te, with 2 Cd at 2.22 Å."}, "primitive_cell_Å": ["3.2787 -3.2787 0.0000", "-3.2787 0.0000 -3.2787", "3.2787 3.2787 0.0000"], "supercell_matrix": [[-3, -6, -3], [-3, 0, 3], [-3, 0, -3]], "nearest_image_Å": 19.7}, "run_times": ["r²SCAN relaxation in VASP, with core levels and a triplet's single point, 2 runs (215 to 216 atoms): 6,045 to 16,366 s each on 16 vCPUs (AMD EPYC).", "r²SCAN relaxation of the perfect cell in VASP, with core levels (216 atoms): 4,543 s on 16 vCPUs (AMD EPYC).", "r²SCAN single point in VASP, and its Bader charges in critic2, 3 runs (215 to 216 atoms): 1,247 to 2,759 s each on 16 vCPUs (AMD EPYC).", "r²SCAN single points without a core hole and with each, in VASP, from a semilocal warm-up, 4 runs (215 to 216 atoms): 2,780 to 6,612 s each on 16 vCPUs (AMD EPYC, Intel Xeon).", "HSE06 single point without a core hole, in VASP, from a semilocal warm-up, 3 runs (215 to 216 atoms): 9,036 to 11,370 s each on 16 vCPUs (AMD EPYC, Intel Xeon).", "HSE06 single point with a core hole, in VASP, from a semilocal warm-up, 6 runs (215 to 216 atoms): 8,287 to 11,552 s each on 16 vCPUs (AMD EPYC, Intel Xeon).", "PBEsol single points without a core hole and with each, in VASP, from a semilocal warm-up, 4 runs (215 to 216 atoms): 1,666 to 5,389 s each on 16 vCPUs (AMD EPYC, Intel Xeon).", "PBEsol single point without a core hole, in VASP, from a semilocal warm-up (216 atoms): 1,190 s on 16 vCPUs (AMD EPYC)."]}